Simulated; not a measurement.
{"formula": "La2FeIr3P4", "space_group": "P-4m2", "property": "Mössbauer parameters", "of": {"nucleus": "193Ir"}, "method": {"name": "r²SCAN", "program": "dft", "known_error": "These runs use the DFT code's usual PAW data, as the ground state did."}, "notes": ["The hyperfine field rests on the calculated magnetic order, leaves out its orbital and dipolar parts, which can be as large, and isn't given as a value. It has hardly been tested at this nucleus, and may be several times off.", "Spin–orbit coupling is left out, which can move the gradients at and beside Ir. In our tests it moved some heavy elements' by next to nothing, and Bi's in Bi₂Se₃ by over half.", "The gradients are those of the magnetic state, whose order, uneven filling of the orbitals or slight distortion can give a site a gradient or an asymmetry that the structure's symmetry forbids.", "The remaining notes are on the crystal's structure and ground state.", "r²SCAN puts the magnetic metals Cr, Fe and Co too low in energy beside many of their compounds, so one that has been made can seem unstable, most of all where that element is among its competing phases.", "r²SCAN can give a metal moments that are too large, or that the real one lacks, and can choose the wrong order."], "caution": "Some of these results are doubtful; see the notes after them.", "values": {"sites": {"Ir1": {"isomer_shift_mm_per_s": -0.57, "quadrupole_splitting_mm_per_s": -0.29, "Vzz_1e21_V_per_m2": -1.89, "asymmetry": 0, "Vzz_axis": "along c", "contact_hyperfine_field_T": null}, "Ir2": {"isomer_shift_mm_per_s": 0.55, "quadrupole_splitting_mm_per_s": null, "contact_hyperfine_field_T": null}}, "mean_isomer_shift_mm_per_s": 0.18}, "structure": {"cell": {"a": 4.235, "c": 9.499}, "sites": [["La", "2g", 0, 0.5, 0.2582], ["Fe", "1a", 0, 0, 0], ["Ir", "1b", 0.5, 0.5, 0], ["Ir", "2g", 0, 0.5, 0.6103], ["P", "1c", 0.5, 0.5, 0.5], ["P", "1d", 0, 0, 0.5], ["P", "2g", 0, 0.5, 0.8715]], "relaxed_in": "r²SCAN", "starting_structure": "a calculated one from the Alexandria database"}, "ground_state": {"method": "r²SCAN", "program": "dft", "energy_above_hull_meV_per_atom": 31, "magnetic_order": "antiferromagnetic"}, "notes_on_the_results": {"notes": ["The parameters are for atoms at rest. Velocities are for the γ ray of 73 keV. The splitting has the sign of eQVzz, for the ground level's tabulated quadrupole moment Q of +751 mb (Stone, IAEA, INDC(NDS)-0833, 2021). A site's number counts its element's sites in the structure's order.", "At Ir1, a coarser mesh of k-points changes the quadrupole splitting by 0.04 mm/s.", "At Ir1 the calculation gives a contact hyperfine field of zero.", "At Ir2 the quadrupole splitting comes out as 0.45 mm/s in size. That isn't given as a value, since a coarser mesh of k-points changes it by 0.14 mm/s.", "At Ir2 the calculation gives a contact hyperfine field of zero.", "By Löwdin's projections in the DFT code, Ir1's d orbitals hold 8.12 electrons, and dxy + dx²−y² − (dxz + dyz)/2 − dz² is −0.16, with z along the axis of Vzz. These counts move charge from anions to cations, so they compare only between sites with like neighbours, and to about 0.03 electron. A positive imbalance makes Vzz more positive, but uneven p orbitals, which aren't counted, often outweigh it.", "The isomer shift is against Ir metal, from the density at the nucleus by a straight line that is fitted to the measured shifts of 7 sites. So few sites make the known error itself unsure, and five of them are complex ions, which we calculated in salts of our own choice."]}, "run_times": {"this_property": ["r²SCAN single point with electric field gradients (20 atoms, 576 k-points, spin-polarised): 3.2 min on 16 vCPUs (Intel Xeon).", "r²SCAN single point with electric field gradients on a coarser k-mesh as a check (20 atoms, 288 k-points, spin-polarised): 7.7 min on 4 vCPUs (Intel Xeon).", "r²SCAN single point (20 atoms, 288 k-points, spin-polarised): 76 s on 16 vCPUs (AMD EPYC).", "Together these used 1.7 vCPU-hours."]}}